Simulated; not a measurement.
{"formula": "KSnVO5", "space_group": "C2/c", "property": "spin–orbit splittings at the band edges", "method": {"name": "r²SCAN with spin–orbit coupling", "program": "dft", "known_error": "In our tests on 11 semiconductors with no atom heavier than tellurium, r²SCAN's split-off energies were typically 5% under the measured ones (in Carrier and Wei, arXiv:cond-mat/0403409), while its gaps are usually too narrow, and its spin splittings have had only one test against measurement (Sakano et al., arXiv:1205.3005)."}, "notes": ["The bands, and so the gap, were made self-consistent with spin–orbit coupling, with no atom moved.", "The crystal has an inversion, which with time reversal keeps every level twofold, so no band's spins are split.", "Coordinates of k are in the reciprocal axes of the conventional cell.", "The remaining notes are on the crystal's structure and ground state.", "In a chromate or an alkali metal's vanadate, the gap in r²SCAN can be too wide, as four were by 15 to 23% in our tests."], "values": {"r²SCAN_gap_without_the_coupling_eV": 2.69, "r²SCAN_gap_with_the_coupling_eV": 2.69, "valence_top_at": "zone-boundary point k = (0.5, 0.5, 0)", "conduction_bottom_at": "zone-boundary point k = (0, 1, 0)", "valence_spin_splitting_meV": 0, "valence_spin_splitting_coefficient_α_eV_Å": 0, "conduction_spin_splitting_meV": 0, "conduction_spin_splitting_coefficient_α_eV_Å": 0}, "structure": {"cell": {"a": 7.108, "b": 9.517, "c": 7.363, "beta": 114.14}, "sites": [["K", "4e", 0, 0.3352, 0.25], ["Sn", "4a", 0, 0, 0], ["V", "4e", 0, 0.6872, 0.25], ["O", "4e", 0, 0.0691, 0.25], ["O", "8f", 0.0907, 0.2047, 0.6169], ["O", "8f", 0.1917, 0.4204, 0.9053]], "relaxed_in": "r²SCAN", "starting_structure": "a calculated one from the Alexandria database"}, "ground_state": {"method": "r²SCAN", "program": "dft", "energy_above_hull_meV_per_atom": 33, "magnetic_order": "none"}, "notes_on_the_results": {"notes": ["Without the coupling, neither edge is a threefold level that lies clear of the other bands, so no split-off energy is given."]}, "run_times": {"this_property": ["r²SCAN+SOC single point with band energies (16 atoms, 45 k-points, with a search for the band edges over many further k-points): 18 s on 16 vCPUs (Intel Xeon)."]}}